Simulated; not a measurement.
{"series": "a proton that crosses the interface in a stack of Al₂O₃ on cation-terminated In₀.₅Ga₀.₅As(001)", "what_changes": "the site", "about": "These values are gathered from the members' own records, and the series may have further members that aren't given here. A pair of members is compared in the methods that have both. The methods disagree on it if two put it in opposite orders, each by more than any stated margin, and it's otherwise too close to tell if one is within that margin. Signs are counted likewise. A percentage is null where the mean size is within the margin. Agreement between methods doesn't show that they're right.", "quantities": [{"quantity": "the barrier from the start, in eV", "methods_and_checks": ["Plane-wave PAW DFT, with waves that fade out about a cutoff of 510 eV and end at 561, the one k-point (¼, ¼, ¼) and 0.01 eV of Gaussian smearing. A learned potential proposed each route, and r²SCAN and HSE06 each relaxed its ends and its elastic band, unless a member's note says otherwise. The other hybrids are single points on HSE06's path, and the other functionals on r²SCAN's. Each member has its own lowest route, so the partner atoms can differ, as well as what the series changes. A route has a start and an end. Each is this route's own local minimum, with the reactants or the products side by side, and their lowest form can lie well under it. Against 10 measured activation energies of H₂'s reaction with dangling bonds and of the H's loss, with zero-point terms, HSE06 was 0.35 eV off on average (16% of their size). That missed our marks, but beat predicting no change between like cases. The others' mean misses were: HISS 0.36 eV (17%), r²SCAN 0.39 eV (18%). At the Si and Ge of a channel, its barriers counted from H₂ in the gas were on average 0.33 eV too low (21%), and its energies to free an H atom 0.48 eV too high (18%). Some of the measured barriers count from H₂ dissolved in the oxide, which could move that first error by 0.1 eV (6%) either way. Those are all in Si, SiGe, SiC or SiO₂, and no other material's, passivant's or step's energy was checked. On Al₂O₃ on cation-terminated In₀.₅Ga₀.₅As(001): The disorder of so small a cell leaves a built-in field of about 0.5 V/nm in the film, in HSE06, which shifts its levels with depth."], "members": [{"member": "one of the stack's own O atoms, at O110, 0.5 Å into the amorphous Al₂O₃ from interface 1, the upper cation-terminated (001) face of In₀.₅Ga₀.₅As under Al₂O₃", "note": "In HSE06 and r²SCAN H263 starts on As89 alone, and not midway in a bond. In r²SCAN another route's end, with the products placed otherwise, lies 0.41 eV under this one's, so the barrier from there is that much higher.", "HSE06": 0.88, "HISS": 1.01, "r²SCAN": 0.84}, {"member": "one of the stack's own O atoms, at O112, 0.6 Å into the amorphous Al₂O₃ from interface 1, the upper cation-terminated (001) face of In₀.₅Ga₀.₅As under Al₂O₃", "note": "In HSE06 and r²SCAN H263 starts on As91 alone, and not midway in a bond.", "HSE06": 0.07, "HISS": 0.07, "r²SCAN": 0.08}, {"member": "one of the stack's own O atoms, at O117, 0.8 Å into the amorphous Al₂O₃ from interface 2, the lower cation-terminated (001) face of In₀.₅Ga₀.₅As under Al₂O₃", "note": "In HSE06 and r²SCAN H263 starts on As14 alone, and not midway in a bond. In r²SCAN another route's end, with the products placed otherwise, lies 0.38 eV under this one's, so the barrier from there is that much higher.", "HSE06": 0.95, "HISS": 1.11, "r²SCAN": 0.91}, {"member": "one of the stack's own O atoms, at O123, 1.5 Å into the amorphous Al₂O₃ from interface 2, the lower cation-terminated (001) face of In₀.₅Ga₀.₅As under Al₂O₃", "note": "In HSE06 and r²SCAN H263 starts on As14 alone, and not midway in a bond. In r²SCAN another route's end, with the products placed otherwise, lies 0.31 eV under this one's, so the barrier from there is that much higher.", "HSE06": 0.96, "HISS": 1.16, "r²SCAN": 0.9}, {"member": "one of the stack's own O atoms, at O126, 0.6 Å into the amorphous Al₂O₃ from interface 2, the lower cation-terminated (001) face of In₀.₅Ga₀.₅As under Al₂O₃", "note": "In HSE06 and r²SCAN H263 starts on As16 alone, and not midway in a bond.", "HSE06": 0.66, "HISS": 0.86, "r²SCAN": 0.6}, {"member": "one of the stack's own O atoms, at O137, 1.0 Å into the amorphous Al₂O₃ from interface 1, the upper cation-terminated (001) face of In₀.₅Ga₀.₅As under Al₂O₃", "HSE06": 0.35, "HISS": 0.49, "r²SCAN": 0.29}, {"member": "one of the stack's own O atoms, at O235, 1.2 Å into the amorphous Al₂O₃ from interface 1, the upper cation-terminated (001) face of In₀.₅Ga₀.₅As under Al₂O₃", "note": "In HSE06 and r²SCAN H263 starts on As95 alone, and not midway in a bond.", "HSE06": 1.22, "HISS": 1.46, "r²SCAN": 1.17}], "agreement": {"margin": 0.05, "all methods": {"on_each_member's_sign": {"agree": 7, "disagree": 0}, "on_each_pair's_order": {"agree": 20, "disagree": 0, "too_close_to_tell": 1}}, "HISS against HSE06": {"on_each_member's_sign": {"agree": 7, "disagree": 0}, "on_each_pair's_order": {"agree": 20, "disagree": 0, "too_close_to_tell": 1}, "mean_difference": 0.153, "mean_absolute_difference_as_percent_of_the_mean_size": 21.0, "mean_absolute_difference_in_changes_between_members_as_percent_of_their_mean_size": 18.5}, "r²SCAN against HSE06": {"on_each_member's_sign": {"agree": 7, "disagree": 0}, "on_each_pair's_order": {"agree": 20, "disagree": 0, "too_close_to_tell": 1}, "mean_difference": -0.0429, "mean_absolute_difference_as_percent_of_the_mean_size": 6.3, "mean_absolute_difference_in_changes_between_members_as_percent_of_their_mean_size": 5.4}}}, {"quantity": "the reverse barrier, in eV", "methods_and_checks": ["Plane-wave PAW DFT, with waves that fade out about a cutoff of 510 eV and end at 561, the one k-point (¼, ¼, ¼) and 0.01 eV of Gaussian smearing. A learned potential proposed each route, and r²SCAN and HSE06 each relaxed its ends and its elastic band, unless a member's note says otherwise. The other hybrids are single points on HSE06's path, and the other functionals on r²SCAN's. Each member has its own lowest route, so the partner atoms can differ, as well as what the series changes. A route has a start and an end. Each is this route's own local minimum, with the reactants or the products side by side, and their lowest form can lie well under it. Against 10 measured activation energies of H₂'s reaction with dangling bonds and of the H's loss, with zero-point terms, HSE06 was 0.35 eV off on average (16% of their size). That missed our marks, but beat predicting no change between like cases. The others' mean misses were: HISS 0.36 eV (17%), r²SCAN 0.39 eV (18%). At the Si and Ge of a channel, its barriers counted from H₂ in the gas were on average 0.33 eV too low (21%), and its energies to free an H atom 0.48 eV too high (18%). Some of the measured barriers count from H₂ dissolved in the oxide, which could move that first error by 0.1 eV (6%) either way. Those are all in Si, SiGe, SiC or SiO₂, and no other material's, passivant's or step's energy was checked. On Al₂O₃ on cation-terminated In₀.₅Ga₀.₅As(001): The disorder of so small a cell leaves a built-in field of about 0.5 V/nm in the film, in HSE06, which shifts its levels with depth."], "members": [{"member": "one of the stack's own O atoms, at O110, 0.5 Å into the amorphous Al₂O₃ from interface 1, the upper cation-terminated (001) face of In₀.₅Ga₀.₅As under Al₂O₃", "note": "In HSE06 and r²SCAN H263 starts on As89 alone, and not midway in a bond. In r²SCAN another route's end, with the products placed otherwise, lies 0.41 eV under this one's, so the barrier from there is that much higher.", "HSE06": 0.5, "HISS": 0.55, "r²SCAN": 0.4}, {"member": "one of the stack's own O atoms, at O112, 0.6 Å into the amorphous Al₂O₃ from interface 1, the upper cation-terminated (001) face of In₀.₅Ga₀.₅As under Al₂O₃", "note": "In HSE06 and r²SCAN H263 starts on As91 alone, and not midway in a bond.", "HSE06": 1.04, "HISS": 1.05, "r²SCAN": 0.87}, {"member": "one of the stack's own O atoms, at O117, 0.8 Å into the amorphous Al₂O₃ from interface 2, the lower cation-terminated (001) face of In₀.₅Ga₀.₅As under Al₂O₃", "note": "In HSE06 and r²SCAN H263 starts on As14 alone, and not midway in a bond. In r²SCAN another route's end, with the products placed otherwise, lies 0.38 eV under this one's, so the barrier from there is that much higher.", "HSE06": 1.0, "HISS": 1.11, "r²SCAN": 0.86}, {"member": "one of the stack's own O atoms, at O123, 1.5 Å into the amorphous Al₂O₃ from interface 2, the lower cation-terminated (001) face of In₀.₅Ga₀.₅As under Al₂O₃", "note": "In HSE06 and r²SCAN H263 starts on As14 alone, and not midway in a bond. In r²SCAN another route's end, with the products placed otherwise, lies 0.31 eV under this one's, so the barrier from there is that much higher.", "HSE06": 1.74, "HISS": 1.96, "r²SCAN": 1.55}, {"member": "one of the stack's own O atoms, at O126, 0.6 Å into the amorphous Al₂O₃ from interface 2, the lower cation-terminated (001) face of In₀.₅Ga₀.₅As under Al₂O₃", "note": "In HSE06 and r²SCAN H263 starts on As16 alone, and not midway in a bond.", "HSE06": 1.29, "HISS": 1.43, "r²SCAN": 1.16}, {"member": "one of the stack's own O atoms, at O137, 1.0 Å into the amorphous Al₂O₃ from interface 1, the upper cation-terminated (001) face of In₀.₅Ga₀.₅As under Al₂O₃", "HSE06": 1.49, "HISS": 1.64, "r²SCAN": 1.32}, {"member": "one of the stack's own O atoms, at O235, 1.2 Å into the amorphous Al₂O₃ from interface 1, the upper cation-terminated (001) face of In₀.₅Ga₀.₅As under Al₂O₃", "note": "In HSE06 and r²SCAN H263 starts on As95 alone, and not midway in a bond.", "HSE06": 1.71, "HISS": 1.87, "r²SCAN": 1.55}], "agreement": {"margin": 0.05, "all methods": {"on_each_member's_sign": {"agree": 7, "disagree": 0}, "on_each_pair's_order": {"agree": 19, "disagree": 0, "too_close_to_tell": 2}}, "HISS against HSE06": {"on_each_member's_sign": {"agree": 7, "disagree": 0}, "on_each_pair's_order": {"agree": 19, "disagree": 0, "too_close_to_tell": 2}, "mean_difference": 0.12, "mean_absolute_difference_as_percent_of_the_mean_size": 9.6, "mean_absolute_difference_in_changes_between_members_as_percent_of_their_mean_size": 15.9}, "r²SCAN against HSE06": {"on_each_member's_sign": {"agree": 7, "disagree": 0}, "on_each_pair's_order": {"agree": 19, "disagree": 0, "too_close_to_tell": 2}, "mean_difference": -0.151, "mean_absolute_difference_as_percent_of_the_mean_size": 12.1, "mean_absolute_difference_in_changes_between_members_as_percent_of_their_mean_size": 6.8}}}, {"quantity": "the reaction energy, in eV", "methods_and_checks": ["Plane-wave PAW DFT, with waves that fade out about a cutoff of 510 eV and end at 561, the one k-point (¼, ¼, ¼) and 0.01 eV of Gaussian smearing. A learned potential proposed each route, and r²SCAN and HSE06 each relaxed its ends and its elastic band, unless a member's note says otherwise. The other hybrids are single points on HSE06's path, and the other functionals on r²SCAN's. Each member has its own lowest route, so the partner atoms can differ, as well as what the series changes. A route has a start and an end. Each is this route's own local minimum, with the reactants or the products side by side, and their lowest form can lie well under it. Against 10 measured activation energies of H₂'s reaction with dangling bonds and of the H's loss, with zero-point terms, HSE06 was 0.35 eV off on average (16% of their size). That missed our marks, but beat predicting no change between like cases. The others' mean misses were: HISS 0.36 eV (17%), r²SCAN 0.39 eV (18%). At the Si and Ge of a channel, its barriers counted from H₂ in the gas were on average 0.33 eV too low (21%), and its energies to free an H atom 0.48 eV too high (18%). Some of the measured barriers count from H₂ dissolved in the oxide, which could move that first error by 0.1 eV (6%) either way. Those are all in Si, SiGe, SiC or SiO₂, and no other material's, passivant's or step's energy was checked. On Al₂O₃ on cation-terminated In₀.₅Ga₀.₅As(001): The disorder of so small a cell leaves a built-in field of about 0.5 V/nm in the film, in HSE06, which shifts its levels with depth."], "members": [{"member": "one of the stack's own O atoms, at O110, 0.5 Å into the amorphous Al₂O₃ from interface 1, the upper cation-terminated (001) face of In₀.₅Ga₀.₅As under Al₂O₃", "note": "In HSE06 and r²SCAN H263 starts on As89 alone, and not midway in a bond. In r²SCAN another route's end, with the products placed otherwise, lies 0.41 eV under this one's, so the barrier from there is that much higher.", "HSE06": 0.38, "HISS": 0.46, "r²SCAN": 0.45}, {"member": "one of the stack's own O atoms, at O112, 0.6 Å into the amorphous Al₂O₃ from interface 1, the upper cation-terminated (001) face of In₀.₅Ga₀.₅As under Al₂O₃", "note": "In HSE06 and r²SCAN H263 starts on As91 alone, and not midway in a bond.", "HSE06": -0.97, "HISS": -0.98, "r²SCAN": -0.79}, {"member": "one of the stack's own O atoms, at O117, 0.8 Å into the amorphous Al₂O₃ from interface 2, the lower cation-terminated (001) face of In₀.₅Ga₀.₅As under Al₂O₃", "note": "In HSE06 and r²SCAN H263 starts on As14 alone, and not midway in a bond. In r²SCAN another route's end, with the products placed otherwise, lies 0.38 eV under this one's, so the barrier from there is that much higher.", "HSE06": -0.04, "HISS": -0.01, "r²SCAN": 0.05}, {"member": "one of the stack's own O atoms, at O123, 1.5 Å into the amorphous Al₂O₃ from interface 2, the lower cation-terminated (001) face of In₀.₅Ga₀.₅As under Al₂O₃", "note": "In HSE06 and r²SCAN H263 starts on As14 alone, and not midway in a bond. In r²SCAN another route's end, with the products placed otherwise, lies 0.31 eV under this one's, so the barrier from there is that much higher.", "HSE06": -0.78, "HISS": -0.8, "r²SCAN": -0.65}, {"member": "one of the stack's own O atoms, at O126, 0.6 Å into the amorphous Al₂O₃ from interface 2, the lower cation-terminated (001) face of In₀.₅Ga₀.₅As under Al₂O₃", "note": "In HSE06 and r²SCAN H263 starts on As16 alone, and not midway in a bond.", "HSE06": -0.64, "HISS": -0.58, "r²SCAN": -0.56}, {"member": "one of the stack's own O atoms, at O137, 1.0 Å into the amorphous Al₂O₃ from interface 1, the upper cation-terminated (001) face of In₀.₅Ga₀.₅As under Al₂O₃", "HSE06": -1.13, "HISS": -1.15, "r²SCAN": -1.03}, {"member": "one of the stack's own O atoms, at O235, 1.2 Å into the amorphous Al₂O₃ from interface 1, the upper cation-terminated (001) face of In₀.₅Ga₀.₅As under Al₂O₃", "note": "In HSE06 and r²SCAN H263 starts on As95 alone, and not midway in a bond.", "HSE06": -0.49, "HISS": -0.41, "r²SCAN": -0.38}], "agreement": {"margin": 0.05, "all methods": {"on_each_member's_sign": {"agree": 6, "disagree": 0, "too_close_to_tell": 1}, "on_each_pair's_order": {"agree": 21, "disagree": 0}}, "HISS against HSE06": {"on_each_member's_sign": {"agree": 6, "disagree": 0, "too_close_to_tell": 1}, "on_each_pair's_order": {"agree": 21, "disagree": 0}, "mean_difference": 0.0286, "mean_absolute_difference_as_percent_of_the_mean_size": 6.8, "mean_absolute_difference_in_changes_between_members_as_percent_of_their_mean_size": 8.5}, "r²SCAN against HSE06": {"on_each_member's_sign": {"agree": 6, "disagree": 0, "too_close_to_tell": 1}, "on_each_pair's_order": {"agree": 21, "disagree": 0}, "mean_difference": 0.109, "mean_absolute_difference_as_percent_of_the_mean_size": 17.2, "mean_absolute_difference_in_changes_between_members_as_percent_of_their_mean_size": 6.7}}}]}